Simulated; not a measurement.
{"formula": "Zr2WO4(PO4)2", "space_group": "Pbcn", "property": "point defect", "of": {"defect": "Nb on Zr's site"}, "method": {"name": "r²SCAN supercell at one k-point, searched from several starting structures in PBEsol, relaxed in VASP, given its energies by single points in our DFT code, corrected for its size, and set against HSE06's band edges", "program": "VASP 6.6.1 for the supercells' structures, with our DFT code for their energies, our DFT code for the band edges and the permittivity, and pydefect 0.10.1 for the correction", "known_error": "Twenty donors' levels were 0.15 eV from measured ones on average, but the seven deeper than 0.1 eV were 0.4 off and the worst 1.4; formation energies were 0.5 eV off for Schottky and Frenkel pairs, nearly all in halides, and a like calculation of neutral oxygen vacancies was 0.8 eV off. All those tests but the oxygen vacancies' had VASP's energies for the supercells, and not our DFT code's. The cells weren't relaxed again in our DFT code, which would usually change the energies only slightly. A capture's relaxation and emission peak are more sensitive to that."}, "notes": ["Charges from +1 to −1 were calculated, in a supercell of 68 atoms whose images lie 9.2 Å apart. There, at one mean-value k-point, away from Γ, VASP relaxed ten defect structures with PBEsol, and then, with r²SCAN, the best at each charge that the defect held. A relaxation stops, often at its first step in the second functional, once it is predicted to gain under 4 meV more in the first or 8 meV in the second, and that gain is counted. One that runs out of steps may have up to 50 meV left. The size correction (after Kumagai and Oba) uses a static permittivity of 8.0 to 9.4 by axis.", "Where Nb has a partly filled d or f shell, its levels are less sure, since r²SCAN misplaces such a shell.", "Each charge's spin was chosen at a k-point that splits degenerate levels, and in PBEsol unless another came close there, so a higher one may be the true one. Only the nearest neighbours are listed, so longer bonds may be left out. In such a compound of W, HSE06's gap may be too wide as well as too narrow, and the levels' depths err with it. The edges' error also passes into the formation energies of charged states, and of those with a shallow or localised carrier.", "The remaining notes are on the crystal's structure and ground state.", "In a wide-gap oxide of Ti, V, Nb, Ta, Mo or W, the gap in r²SCAN is typically 0 to 15% below the measured edge of absorption, by our tests."], "caution": "Some of these results are doubtful; see the notes after them.", "structure": {"cell": {"a": 12.385, "b": 9.23, "c": 9.407}, "sites": [["Zr", "8d", 0.1307, 0.226, 0.0479], ["W", "4c", 0, 0.5384, 0.25], ["P", "8d", 0.1433, 0.1169, 0.3947], ["O", "8d", 0.0279, 0.1698, 0.4168], ["O", "8d", 0.0701, 0.3503, 0.8727], ["O", "8d", 0.0939, 0.4263, 0.1602], ["O", "8d", 0.1517, 0.0449, 0.9289], ["O", "8d", 0.1764, 0.1412, 0.239], ["O", "8d", 0.2192, 0.2008, 0.4935]], "relaxed_in": "r²SCAN", "starting_structure": "a calculated one from the Materials Project"}, "values": {"host_band_gap_eV": 5.28, "stable_charges": [1, 0], "further_charges_may_be_stable": true, "transition_levels": [{"charges": "+1/0", "above_valence_band_eV": 3.87, "below_conduction_band_eV": 1.41}], "formation_energy_with_fermi_level_at_valence_band_top_eV": {"+1": -2.81, "0": 1.06}, "formation_energy_with_fermi_level_in_mid_gap_eV": -0.17, "growth_for_these_energies": {"favours_the_defect": "most", "chemical_potentials_from_elements_at_0_K_eV": {"Nb": -4.42, "Zr": -6.79}, "in_equilibrium_with": ["solid WO₃ from the Materials Project", "solid Zr₂O(PO₄)₂ from the Materials Project", "solid W₉O₂₆ (structure by analogy)", "solid NbO(PO₄) from the Materials Project"]}, "unpaired_electrons": {"+1": 0, "0": 1}, "capture_of_a_carrier": {"charge_before": 0, "captures": "hole", "zero_phonon_line_eV": 3.87, "relaxation_energy_eV": 0.84, "mean_phonon_energy_meV": 107, "huang_rhys_factor": 7.9, "classical_barrier_to_nonradiative_capture_eV": 2.74, "emission_peak_if_radiative_eV": 3.03, "emission_width_at_300_K_eV": 0.72}}, "ground_state": {"method": "r²SCAN", "program": "our DFT code", "energy_above_hull_meV_per_atom": 5, "magnetic_order": "none"}, "notes_on_the_results": {"notes": ["Aligned by the mean electrostatic potential, HSE06's valence-band top lies 0.78 eV below r²SCAN's, and its conduction-band bottom 0.36 eV above r²SCAN's, whose gap is 4.14 eV with the supercell's settings. These values leave out spin–orbit coupling, which narrows the ground state's gap by 0.02 eV. Unless it is said below, a deep level stays put while those edges move, so its depth changes by that edge's shift.", "The formation energies and levels are from single points in our DFT code with r²SCAN, at the same k-point, on the structures that VASP relaxed: the perfect cell's and the defect's at charges of +1, 0 and −1. The elements' energies are our DFT code's too, as the chemical potentials are. The structures, the spins, the orbitals that decide which states count and the relaxation that follows a capture are VASP's. So are r²SCAN's own gap and band edges above, and the energy by which the perfect crystal traps a carrier, which therefore compares only roughly with the energies here.", "At a charge of +1, it has 6 O at 1.95 to 2.09 Å, where Zr had 6 O at 2.03 to 2.18 Å. At a charge of 0, with one unpaired electron and 72% of the atoms' spin on one Nb, it has 6 O at 1.99 to 2.10 Å, where Zr had 6 O at 2.03 to 2.18 Å. At a charge of −1, it has 6 O at 2.01 to 2.10 Å, where Zr had 6 O at 2.03 to 2.18 Å.", "These energies put the crystal 5 meV per atom above its competing phases of other formulas, which is within the functional's error, so it is taken as level with them, which narrows the chemical potentials' range or fixes them.", "At a charge of 0 the defect can capture a hole from the valence-band top, which frees 3.87 eV. The atoms then move, by 1.5 amu^½ Å in mass-weighted distance, and give 0.84 eV to phonons, so the emission peaks at 3.03 eV. Of that relaxation, 0.38 eV is the correction for the cell's size, mostly for the ions' polarisation beyond it. The motion and its forces are only those within the cell. By the forces that set off that motion, the phonons' mean energy is 107 meV, and so the Huang–Rhys factor is 7.9. That makes the band 0.70 eV wide at half its height in the cold, and 0.72 eV at 300 K. The two states' parabolas cross 2.7 eV up, which is the classical barrier to capture without light. Any error in HSE06's gap passes into these energies. Stiff modes rule the phonons' mean energy, so the Huang–Rhys factor is a lower bound. This isn't the light of a transition within Nb's own d or f shells, which wasn't calculated. The hole is taken from its band's edge, though by this method it first traps itself in this crystal, by 0.88 eV, which would lower the zero-phonon line by as much. In our tests in GaN, this method's emission peaks were 0.15 to 0.9 eV too low.", "At a charge of −1, but for the move of the conduction-band bottom to HSE06's, electrons are bound hardly more deeply than in the perfect crystal, if at all, and may lie on the host. So that charge isn't counted. Whether a charge more negative than 0 is stable isn't known, since that turns on an energy that this method can't give.", "These numbers aren't settled, and are only for information. With the Fermi level at the valence-band top, the formation energy came out at 6.19 eV at a charge of −1. Counted from the valence-band top, the runs put the level (0/−1) at 5.13 eV.", "O₂ is taken as no richer than at 1000 K and 1 bar, and all else is at 0 K. With the Fermi level less than 2.81 eV above the valence-band top its energy is below zero, so it would form until it had pushed the Fermi level back."]}, "run_times": {"this_property": ["Our DFT code, HSE06 single point with band energies (68 atoms, 4 k-points, bands at 3 k-points): 6.5 min on 32 vCPUs (AMD EPYC).", "Our DFT code, r²SCAN single point with band energies (68 atoms, 24 k-points, bands at 4 k-points): 24 s on 16 vCPUs (AMD EPYC).", "Our DFT code, r²SCAN DFPT Γ-point phonons, permittivity and Born charges with their ground state (68 atoms, 8 k-points, further k-points of its own for the field's response): 4.9 min on 16 vCPUs (AMD EPYC).", "pydefect, finite-size charge corrections, 12 runs: 2 to 3 s each on 4 vCPUs (AMD EPYC), summing to 28 s.", "Our DFT code, r²SCAN single point, 4 runs (68 atoms, 1 k-point): from 37 s (charged cell) to 67 s on 4 vCPUs (Intel Xeon), summing to 3.1 min.", "Its runs, timed or not, include those on the perfect crystal, and any on an element, but not those behind its hull of competing phases."]}}